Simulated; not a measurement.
{"formula": "Cs4IO5", "space_group": "I4", "property": "relaxed structure and formation energy", "method": {"name": "r²SCAN+rVV10", "program": "dft", "known_error": "On compounds with a large volume per atom in our tests, it missed measured formation enthalpies by 0.06 eV per atom and volumes by 1.7% on average. Its competing phases and elements may have used any of our builds. Put on one zero, their energies agreed within 0.13 meV per atom in nine of ten, but about one magnetic run in fifty ended in another state."}, "notes": ["A learned potential took the relaxation's first steps, and DFT finished it. No distortion of lower symmetry was looked for, except any that an order of spins or orbitals brings, so the crystal may be unstable against one.", "The values with spin–orbit coupling rest on a further run, with no atom moved and the spins started along c. All the others leave it out.", "The hull is built from a list of measured and predicted phases of these elements, in the same method. Most of those were relaxed by a learned potential and then loosely by DFT, which in a few left the potential's cell as it was.", "A label such as O1 counts that element's sites, in the structure's order.", "The formation energy is relative to bcc Cs, solid I₂ and O₂ molecules.", "Our list of phases has no other structure of this formula, so none was compared.", "r²SCAN+rVV10 can choose the wrong magnetic order, or give one to a crystal that really has none."], "caution": "Some of these results are doubtful; see the notes after them.", "structure": {"cell": {"a": 8.748, "c": 5.988}, "sites": [["Cs", "8c", 0.0892, 0.2996, 0], ["I", "2a", 0, 0, 0.4877], ["O", "2a", 0, 0, 0.1804], ["O", "8c", 0.0748, 0.2101, 0.5066]], "relaxed_in": "r²SCAN+rVV10", "before_relaxation": {"source": "a calculated one from the Alexandria database", "space_group": "I4", "cell": {"a": 9.076, "c": 6.159}, "sites": [["Cs", "8c", 0.1061, 0.2949, 0], ["I", "2a", 0, 0, 0.48], ["O", "2a", 0, 0, 0.1772], ["O", "8c", 0.0681, 0.2078, 0.5059]]}}, "values": {"formation_energy_eV_per_atom": -1.299, "energy_above_hull_meV_per_atom": 67, "cohesive_energy_eV_per_atom": 3.18, "band_gap_eV": 0.77, "gap_is_direct": false, "least_direct_gap_eV": 1.66, "density_g_per_cm3": 5.35, "volume_Å3_per_atom": 22.91, "magnetic_order": "ferromagnetic", "kind_of_order_is_decided_in_this_method": false, "net_moment_μB_per_formula_unit": 1.0, "formation_energy_with_spin_orbit_eV_per_atom": -1.292, "band_gap_with_spin_orbit_eV": 0.77, "dimensions_of_bonding": 3, "is_polar": true, "nearest_neighbours_Å": {"I–O": 1.84, "Cs–O": 2.94}, "neighbours": {"Cs": "6 O at 2.94 to 3.49 Å", "I": "5 O (1 at 1.84 and 4 at 1.95 Å) [IO₅ square pyramid]", "O1": "1 I at 1.84 Å and 4 Cs at 2.94 Å", "O2": "1 I at 1.95 Å and 5 Cs at 2.94 to 3.49 Å"}, "shortest_distances_of_other_pairs_Å": {"Cs–Cs": 3.84}, "lowest_mixture_of_other_formulas": [{"formula": "Cs5IO6", "space_group": "C2/m", "share_of_atoms": 0.75, "formation_energy_eV_per_atom": -1.365, "structure_is_by_analogy": true}, {"formula": "Cs3IO5", "space_group": "Cmcm", "share_of_atoms": 0.225, "formation_energy_eV_per_atom": -1.323, "structure_is_from": "Alexandria"}, {"formula": "CsI", "space_group": "Pm-3m", "share_of_atoms": 0.025, "formation_energy_eV_per_atom": -1.802, "structure_is_from": "the Materials Project"}], "energy_above_that_mixture_meV_per_atom": 67}, "notes_on_the_results": {"notes": ["Another state ties with parallel spins, which are shown by convention.", "The relaxed crystal is itself among the listed phases, one from Alexandria.", "The magnetic order is undecided, since the lowest states are too close to rank with confidence.", "The gap depends on the order: in r²SCAN+rVV10 and on the same k-points, another state, with opposed spins and no net moment, has a gap that is 0.22 eV wider.", "The band gap runs from the top of the valence bands at the zone-boundary point k = (0.5, 0.5, 0.5) in the majority spin to the bottom of the conduction bands at Γ in the other. The least direct gap within one spin lies at Γ. Here k is in the reciprocal axes of the conventional cell.", "Where a spin is spread over several atoms, as here, the gap in r²SCAN+rVV10 was typically about half of HSE06's in our tests."]}, "run_times": {"relaxation_and_ground_state": ["The learned potential PET-MAD, first guess at the structure, which DFT may not use (10 atoms): 12 s on 4 vCPUs (AMD EPYC).", "r²SCAN+rVV10 single point, 7 runs: from 11 s (10 atoms, 48 k-points, light settings) to 43 s (20 atoms, 24 k-points, spin-polarised, light settings) on 4 vCPUs (Intel Xeon), summing to 3.2 min.", "r²SCAN+rVV10 single point, 11 runs (spin-polarised): from 8 s (10 atoms, 48 k-points, light settings) to 46 s (20 atoms, 128 k-points) on 16 vCPUs, summing to 3.1 min.", "r²SCAN+rVV10 relaxation (10 atoms, 96 k-points, spin-polarised, 7 steps): 20 s on 16 vCPUs (Intel Xeon).", "r²SCAN+rVV10 single point with band energies, 2 runs (10 atoms, 256 k-points, spin-polarised): 29 s (bands at 92 k-points) and 35 s (bands at 24 k-points) on 16 vCPUs (Intel Xeon).", "r²SCAN+rVV10 single point with band energies (10 atoms, 48 k-points, bands at 15 k-points, spin-polarised): 40 s on 4 vCPUs (Intel Xeon).", "r²SCAN+rVV10+SOC single point with band energies (10 atoms, 48 k-points, bands at 15 k-points): 20 s on 16 vCPUs (AMD EPYC).", "Together these used 94 vCPU-minutes."]}}